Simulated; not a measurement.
{"formula": "YPtSb", "space_group": "F-43m", "property": "an insulator's quasiparticle gap, as photoemission measures it", "method": {"name": "G₀W₀, starting from the crystal as relaxed in r²SCAN", "program": "dft", "settings": {"start": "HSE06"}, "as_run": ["G₀W₀ from HSE06, by the DFT code, on the structure that r²SCAN relaxed in the DFT code, with the screening's full dependence on frequency and without spin–orbit coupling or phonons."], "by_quantity": ["band gap, least direct gap: G₀W₀ from HSE06"], "in_general": "One step of many-body perturbation theory corrects a starting functional's band edges for screened exchange and correlation. Excitons, phonons and spin–orbit coupling, which usually lower absorption edges, are left out. Started from r²SCAN it averaged 0.1 eV above 24 simple solids' measured gaps, and started from HSE06 0.3, scattering by 0.2. From r²SCAN, shallow filled d levels left gaps too narrow, by 1.4 eV in CuCl and 0.5 in ZnO, probably partly because our basis is incomplete. The DFT code calculates the quasiparticle levels. Our own scripts extrapolate them in plane waves and k-points, interpolate the corrections onto the crystal's denser bands, and for heavy atoms may estimate spin–orbit coupling from its effect in r²SCAN."}, "notes": ["G₀W₀ from HSE06, by the DFT code, on the structure that r²SCAN relaxed in the DFT code, with the screening's full dependence on frequency and without spin–orbit coupling or phonons."], "structure": {"cell": {"a": 6.585}, "sites": [["Y", "4a", 0, 0, 0], ["Pt", "4c", 0.25, 0.25, 0.25], ["Sb", "4b", 0.5, 0.5, 0.5]], "relaxed_in": "r²SCAN", "starting_structure": "a measured one from the Crystallography Open Database"}, "values": {"band_gap_by_G₀W₀_from_HSE06_in_eV": 0.72, "least_direct_gap_by_G₀W₀_from_HSE06_in_eV": 0.72, "excess_of_the_least_direct_gap_over_the_band_gap_by_G₀W₀_from_HSE06_in_eV": 0}, "notes_on_the_results": {"notes": ["Band gap by G₀W₀: 0.72 eV, direct, at Γ.", "In HSE06, G₀W₀'s two edge states lie 0.79 eV apart. With bare exact exchange in place of HSE06's exchange and correlation they would lie 4.7 eV apart, so screening takes back 3.9 eV. The quasiparticles' weights Z are 0.79 at the top and 0.80 at the bottom.", "Convergence: 216 k-points, with the screening and the empty bands cut off at 100 eV, give an unconverged 0.82 eV. Extrapolating the mesh, from 64 and 216 points, changes that by +0.01 eV. Extrapolating the basis, by runs with harder PAW files and cutoffs of up to 400 eV on a coarser mesh, and by a remainder that is fitted to higher cutoffs in small cells, changes it by −0.12 eV. The numerical error is about ±0.06 eV, mostly from the basis.", "Spin–orbit coupling narrows r²SCAN's gap by 0.20 eV."], "on_the_method": {"caveats": ["The numerical error is about ±0.06 eV, mostly from the basis."], "uncertainty_of_the_calculation": {"band gap": "0.06 eV"}}}, "run_times": {"this_calculation": ["G₀W₀@HSE06 quasiparticle energies with their ground state, 3 runs (3 atoms, 184 bands, 100 eV screening cutoff): from 11 s (2×2×2 k-mesh) to 69 s (6×6×6 k-mesh) on 4 vCPUs (Intel Xeon), summing to 1.8 min.", "G₀W₀@HSE06 quasiparticle energies with their ground state, 3 runs (3 atoms, 2×2×2 k-mesh): from 6 s (704 bands, 260 eV screening cutoff) to 21 s (368 bands, 165 eV screening cutoff) on 16 vCPUs, summing to 44 s.", "r²SCAN single point with band energies, 2 runs (3 atoms): 4 s (7×7×7 k-mesh, bands at 13 k-points) and 4 s (6×6×6 k-mesh, bands at 7 k-points) on 4 vCPUs (Intel Xeon).", "r²SCAN+SOC single point with band energies, 2 runs (3 atoms, 6×6×6 k-mesh): 7 s (bands at 7 k-points) and 9 s (with a search for the band edges over many further k-points) on 4 vCPUs (Intel Xeon).", "Together these used 21 vCPU-minutes."]}}